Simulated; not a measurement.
{"formula": "Na2Mg(CO3)2", "space_group": "R-3", "property": "band gap", "method": {"name": "HSE06, without phonons or spin–orbit coupling, but for the values that name the coupling", "program": "dft"}, "notes": ["Coordinates of k are in the reciprocal axes of the conventional cell."], "values": {"band_gap_eV": 6.58, "gap_type": "indirect", "valence_top_at": "zone-boundary point k = (0.5, 0, 0.5)", "conduction_bottom_at": "Γ", "least_direct_gap_eV": 6.68, "least_direct_gap_at": "Γ", "band_gap_with_spin_orbit_eV": 6.58}, "structure": {"cell": {"a": 4.929, "c": 16.25}, "sites": [["Na", "6c", 0, 0, 0.1979], ["Mg", "3a", 0, 0, 0], ["C", "6c", 0, 0, 0.4097], ["O", "18f", 0.0432, 0.451, 0.2556]], "relaxed_in": "r²SCAN", "starting_structure": "a measured one from the Crystallography Open Database"}, "ground_state": {"method": "r²SCAN", "program": "dft", "energy_above_hull_meV_per_atom": 0, "band_gap_eV": 5.28, "magnetic_order": "none"}, "notes_on_the_results": {"notes": ["Spin–orbit coupling doesn't change the gap in r²SCAN on this structure, and so is taken not to change HSE06's."], "on_the_method": {"known_error": "In our tests on 19 crystals other than halides to which it gave over 6 eV, HSE06 missed the measured gap, mostly an edge of absorption, by 0.65 eV on average, and was usually too narrow."}}, "run_times": {"this_property": ["HSE06 single point (11 atoms, 4×4×4 k-mesh): 7 s on 16 vCPUs (AMD EPYC).", "r²SCAN+SOC single point with band energies (11 atoms, 98 k-points, with a search for the band edges over many further k-points): 7 s on 16 vCPUs (AMD EPYC).", "Together these used 3.7 vCPU-minutes.", "Of these, the runs added for a study of the band edges with spin–orbit coupling (methods run: r²SCAN+SOC) used 1.9 vCPU-minutes.", "A calculation may also rest on runs that weren't added for it."]}}